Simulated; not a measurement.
{"fragment": "SiOCH(CH3)2", "formula": "SiC3H7O", "face": "Ti₅Si₃(0001)", "about": "Part of a network of reactions for the thermal atomic layer deposition of Ti5Si3 on itself. The slab was cut from the crystal at rev-vdW-DF2's lattice (a = 7.444, c = 5.105 Å), and is 7.7 Å thick, with its lowest 53% of atoms held and Si and Ti outermost. In rev-vdW-DF2 it had the lowest surface energy of 13 endings of 3 low-index faces that aren't polar, each in its smallest cell, at chemical potentials midway between those of the film's equilibria with its two neighbouring solids. It's a magnet in rev-vdW-DF2, with up to 0.3 μB on an atom, and the learned potentials that proposed its structures take no spin. In rev-vdW-DF2's tests of this slab with Cl, CO and an adatom, a finer k-mesh than the energies' moved an energy of adsorption by up to 0.005 eV (0.2%), and more held layers by 0.08 eV (3.8%), where the percentages are of those energies' mean size. The moments lie in the slab's held underside, and the calculated crystal has none. They vary by a few μB a cell with the method and the k-mesh, at little cost in energy. r²SCAN+rVV10 would make the clean slab a stronger magnet, and 10 meV an atom lower than without spin, but that state isn't used.", "method": "Plane-wave PAW DFT. rev-vdW-DF2 made the structures and vibrations, from starts that learned potentials proposed, and r²SCAN+rVV10, optB88-vdW and RPBE are single points on those structures. optB88-vdW is close kin to rev-vdW-DF2, so their agreement shows little, and RPBE has no dispersion, so it binds large fragments too weakly. A star marks what is adsorbed. Each fragment is alone in its cell on a clean face, where a film that grows is crowded and rough. Energies are electronic, with no zero-point energy unless they say so. The slab is Ti54Si36, with its lowest 48 atoms held, in a cell of 1.44 nm² by 25 Å, with a dipole correction. Its k-mesh is 2×2 shifted for structures and 3×3 shifted for energies, which are extrapolated from a Gaussian smearing of 0.2 eV. Each energy had a search for lower electronic states. rev-vdW-DF2's also tested for a magnet, and the other methods have spin only where it found one. Free molecules and solids were relaxed in rev-vdW-DF2 too, in cells and meshes of their own, and each method has one cutoff for them and the slab. Atoms count as bonded within 1.22 times the sum of their covalent radii plus 0.1 Å, and hollows of different stacking aren't told apart. Wavenumbers are with the slab held still, so by the reduced mass the stretch of a bond to one of its atoms is too low, by up to about half where that atom is much the lighter.", "search": "The learned potential PET-MAD relaxed 112 starts, which were made by docking it at random sites. It then tried 96 changes to the lowest. Another learned potential relaxed 144 more starts. DFT relaxed 5 of the proposed structures.", "known_errors": ["Against 9 binding energies of H, O and small molecules on Ru, Rh and Ir, derived from measurements, the mean absolute error was 0.33 eV (29% of the mean size) in rev-vdW-DF2, 0.49 (43%) in r²SCAN+rVV10, 0.33 (29%) in optB88-vdW and 0.29 (25%) in RPBE. In rev-vdW-DF2, all of them were too strong. RPBE's error is mostly that of NH₃ and two alkanes, which it binds too weakly or not at all. In rev-vdW-DF2, 7 differences between them of over 0.2 eV (0.61 on average) were 25% off, and 100% had the right sign. So rev-vdW-DF2 missed our pass mark (0.2 eV and 25%, with differences under 50% off and 85% right in sign). Trends between faces are barely tested. No measured case had a halogen, a precursor or a large ligand, or was on Mo or a compound.", "A random 75 early fragments were searched again, about three times as hard and from another seed. In rev-vdW-DF2 that found a state over 0.1 eV lower (3% of a mean formation energy) in 6 of them, by at most 0.8 eV. The larger ones among them had had about 50 to 65 starts on PET-MAD, where later ones have 112."], "first_starts_that_became_something_else_on_PET-MAD": {"CH3CH(CH3)O* + Si*": 3}, "formation_energy_eV": {"reaction": "3 CH4(g) + H2O(g) + SiH4(g) → SiOCH(CH3)2* + 5.5 H2(g)", "rev-vdW-DF2": 0.12, "r²SCAN+rVV10": 0.44, "optB88-vdW": 0.11, "RPBE": 1.75, "range": "1.64 eV, 271% of their mean size (0.33 eV without RPBE)", "signs": "agree"}, "in_rev-vdW-DF2": {"bonded": "O to 1 Ti; Si to 1 Si and 3 Ti", "bonds_to_the_slab_Å": {"O11–Ti(s)": [2.08], "Si12–Ti(s)": [2.41, 2.57, 3.06], "Si12–Si(s)": [2.82]}, "own_bonds_Å": {"C1–C5": 1.52, "C5–C7": 1.52, "C5–O11": 1.47, "O11–Si12": 1.74}, "bader_charge_e": -0.64, "bader_charges_e": {"C1": 0.01, "C5": 0.43, "C7": 0.03, "O11": -1.35, "Si12": 0.17}, "work_function_eV": {"clean": 4.54, "with_it": 4.03}, "d_band_centre_of_the_bonded_atoms_when_clean_eV": 0.95, "moment_of_the_cell_μB": {"clean": 2.07, "with_it": 0.31}, "largest_move_of_a_slab_atom_Å": 0.19, "wavenumbers_cm-1": "51 61 68 90 137 182 207 230 253 275 374 402 523 574 824 896 907 916 1078 1126 1156 1315 1320 1352 1366 1427 1430 1440 1453 2931 2938 2946 3002 3012 3016 3026", "poses_and_their_eV_above_it_on_the_structures_mesh": [["O to 1 Ti; Si to 1 Si and 3 Ti", 0.0], ["O to 1 Ti; Si to 1 Si and 3 Ti", 0.02]], "structure_Å": "C1 0.00 0.00 3.44; H2 0.61 -0.21 2.55; H3 0.67 0.26 4.27; H4 -0.55 -0.92 3.71; C5 -0.96 1.14 3.17; H6 -0.41 2.04 2.85; C7 -1.86 1.48 4.35; H8 -2.45 0.60 4.66; H9 -2.56 2.29 4.08; H10 -1.26 1.81 5.20; O11 -1.81 0.83 2.02; Si12 -2.86 -0.52 1.71; Ti(s) -1.72 0.97 -0.06; Ti(s) -3.42 -1.92 -0.18; Ti(s) -4.85 0.78 -0.22; Si(s) -0.90 -1.52 -0.05"}, "doubts": ["Some of these results are doubtful; see the notes after them."], "notes_on_the_results": {"doubts": ["It has no spin in r²SCAN+rVV10, which would make the slab a stronger magnet. Its energy includes rev-vdW-DF2's change with spin less the clean slab's, of -0.01 eV.", "It had the program's warning on its electronic state: unconfirmed state."]}, "run_times": ["a search for a fragment's poses with the learned potential PET-MAD (102 atoms): 1,105 s on 16 vCPUs (AMD EPYC).", "relaxations with a learned potential, and not DFT (102 atoms): 32 s on one shared H100.", "rev-vdW-DF2 relaxation of a slab, 6 runs (90 to 102 atoms): 360 to 1,923 s each on 16 vCPUs (AMD EPYC, Intel Xeon).", "rev-vdW-DF2 single point on a slab, with a search for lower electronic states, 4 runs (90 to 102 atoms): 38 to 9,352 s each on 16 vCPUs (AMD EPYC, Intel Xeon).", "r²SCAN+rVV10 single point on a slab, with a search for lower electronic states, 2 runs (90 to 102 atoms): 334 to 365 s each on 16 vCPUs (Intel Xeon).", "optB88-vdW single point on a slab, with a search for lower electronic states (90 atoms): 889 s on 16 vCPUs (AMD EPYC).", "RPBE single point on a slab, with a search for lower electronic states (90 atoms): 1,175 s on 16 vCPUs (AMD EPYC).", "rev-vdW-DF2 single point on a slab, with a search for lower electronic states (102 atoms): 3,950 s on 32 vCPUs (Intel Xeon).", "rev-vdW-DF2 force constants of an adsorbate by finite differences in the DFT code, 2 runs (102 atoms): 1,061 to 2,559 s each on 16 vCPUs (AMD EPYC, Intel Xeon).", "optB88-vdW single point on a slab, with a search for lower electronic states (102 atoms): 1,095 s on 32 vCPUs (AMD EPYC).", "RPBE single point on a slab, with a search for lower electronic states (102 atoms): 612 s on 32 vCPUs (AMD EPYC)."]}